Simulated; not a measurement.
{"property": "binding of a point defect to a dislocation", "host": "GaP", "host_structure": "zinc-blende", "dislocation": "90° Shockley partial", "burgers_vector": "1/6⟨112⟩, 2.23 Å long", "line": "⟨110⟩", "glide_plane": "{111}", "core": "P core", "form": "glide set, with the double-period reconstruction", "defect": "Cr in place of Ga", "series": ["Substitutes for Ga, and its vacancy, at the 90° Shockley partial (P core; double period) in GaP, by defect", "Cr in place of Ga at the dislocations of GaP, by dislocation"], "definition": "The defect's energy in the perfect crystal less that at its best place found at the core, each over the same cell without it, so that a positive value means attraction. The defect is defined by the atoms added and removed, and may take any shape. The main value has the Fermi level at the middle of each method's own gap, and on each side the charge that HSE06 makes stable there, among those found. The cores' own bands keep their filling.", "cell": "A periodic cell of 576 atoms, 15.4 Å long along the line, has two straight dislocations of opposite sign, joined by a ribbon of intrinsic stacking fault. Each lies 19 Å from the nearest other, and the cell was strained to cancel its mean stress, except along the line. The two cores are chemically unlike, and can carry opposite charges, which shifts each one's electrostatic potential. One dislocation takes the defect.", "method": "Plane-wave PAW DFT in our DFT code, at 0 K, with no vibrations or spin–orbit coupling. Every run has a cutoff of 330 eV (the middle of its fade, and below the program's default for many elements) and Gaussian smearing of 0.01 eV. r²SCAN relaxed the structures, at its own lattice. The values in HSE06 and a dielectric-dependent r²SCAN hybrid (10.7% exact exchange, which is 1/ε∞ in r²SCAN) are single points on those. Each supercell's energy follows our DFT code's search for lower electronic states, magnetic ones included. The reference is a perfect supercell of 576 atoms with the same length along the line. Forces are under 0.02 eV/Å, at the k-point (¼, ¼, ¼). Charged cells have Kumagai and Oba's correction, with r²SCAN's static permittivity (a mean of 11.4), and the two cells are aligned by the potential at the atoms farthest from the cores. A charge counts only where our own test finds its carriers bound to the defect, and not spread through the cell or along a core. A carrier that only a hybrid's own relaxation would trap is missed.", "search": "At the core the learned potential PET-OMat made 65 relaxations, from unlike sites and from random leaps. At each charge of the main search another learned potential relaxed 45 starts. DFT relaxed 20 structures: the lowest of those and some sites picked for their strain or bonding, and at other charges its own lowest and some with a bond opened. The perfect crystal was searched likewise, with 4 in DFT.", "known_errors": "This kind of calculation missed its small check against measurements. In Si, r²SCAN binds neutral O 44% and neutral B 90% more strongly than measured, and neutral Au 53% more weakly, though measurements average over sites. A weaker check of sites, mostly against images of nitride alloys, passed with 9 of 10: in eight cases in GaN, AlN and diamond (four from one experiment) r²SCAN puts the solute on the observed side of the core, as its size alone would, and in GaN it picks the dislocation that gathers more Al, but not the one that gathers more Mg. Binding energies in other hosts, and the charge levels, are unchecked. In 15 repeats, a cell with 1.8 times the atoms changed r²SCAN's binding by 0.025 eV (3%) on average, and by up to 0.08 eV (20%) for a charged dopant in GaAs. In 5, a longer line changed it by 0.016 eV (1%) on average. In 29 random cases, two searches from different seeds, one twice as wide and neither with exchanges of atoms, gave main values within 0.05 eV in 25. For a vacancy and an interstitial in SiC they differed by 0.6 and 0.7 eV (19 and 66%). In 6 cases the energy at some charge differed by over 0.1 eV, so the other charges and the levels are less sure. On 67 bindings in 14 semiconductors, r²SCAN in VASP differed by 0.024 eV (2%) on average, and at most by 0.18 eV (43%), for Cu in InP. That leaves out five in which VASP ended in another spin state, and those in which it gave no value. In 58 tests of r²SCAN, PBEsol and RPBE on small cells, these settings gave forces within 0.5% of those at 600 eV with the default cores.", "doubts": ["A charged defect's binding here includes the electrostatic potential of a charged line, which depends on the distance to the other core, and in a real crystal on its screening.", "Some of these results are doubtful; see the notes after them."], "charge": {"at_the_core": -1, "in_the_perfect_crystal": -1}, "binding_energy_eV": {"r²SCAN": 1.38, "HSE06": 1.44, "dielectric-dependent r²SCAN hybrid": 1.43}, "agreement": "All find attraction. They span 0.06 eV, or 4% of their mean size.", "by_charge": {"+1": {"r²SCAN at the core": "leaves holes in a band", "r²SCAN in the perfect crystal": "4 P at 2.31–2.32 Å, 2.0 μB"}, "0": {"r²SCAN at the core": "4 P at 2.30–2.32 Å, 3.0 μB, and metastable, as freeing carriers to a band gains 0.34 eV", "r²SCAN in the perfect crystal": "4 P at 2.35–2.36 Å, 3.0 μB"}, "−1": {"r²SCAN at the core": "4 P at 2.35–2.47 Å, 4.0 μB", "r²SCAN in the perfect crystal": "4 P at 2.37–2.38 Å, 4.0 μB", "binding_eV": {"r²SCAN": 1.38, "HSE06": 1.44}}, "−2": {"r²SCAN at the core": "5 P at 2.29–2.70 Å, 3.0 μB, but not stable while the clean core is neutral, so the core itself may hold these carriers", "r²SCAN in the perfect crystal": "4 P at 2.38 Å, 5.0 μB"}, "−3": {"r²SCAN at the core": "5 P at 2.32–2.78 Å, 4.0 μB, but not stable while the clean core is neutral, so the core itself may hold these carriers", "r²SCAN in the perfect crystal": "not calculated"}}, "charge_levels": {"about": "Transitions between the charges that count, in eV above the perfect crystal's valence edge, so with no shallow, hydrogen-like ones. HSE06 has only the charges that r²SCAN makes stable, or nearly so, in or near its gap, at the core or in the crystal. The core's are given only within the window in which the clean core stays neutral, as judged by the clean array's bands and by opening a bond to trap two carriers. Here it's narrowed by a deeper trap, which separate runs found by relaxing a guest's charged form without the guest.", "r²SCAN": {"crystal's_gap": 1.85, "in_the_perfect_crystal": {"+1/0": 0.34, "0/−1": 0.94, "−1/−2": 1.6}, "window": [0.45, 0.92], "at_the_core": "none found", "binding_eV_with_the_Fermi_level_at_the_window's_ends": [0.89, 1.36]}, "HSE06": {"crystal's_gap": 2.23, "in_the_perfect_crystal": {"+1/0": 0.27, "0/−1": 0.97, "−1/−2": 1.95}, "window": [0.52, 1.25], "at_the_core": "none found", "binding_eV_with_the_Fermi_level_at_the_window's_ends": [1.0, 1.44]}}, "by_place": {"about": "r²SCAN's binding at each unlike place that it relaxed, with the charge 0 there and in the perfect crystal. It leaves out 4 where the defect didn't hold that charge or the other dislocation changed, which may be lower.", "columns": ["x from the core's middle (Å)", "y", "the clean site's volume (% over the crystal's)", "nearest atoms", "binding (eV)"], "rows": [[-2.0, -5.9, -3.9, "4 P at 2.30–2.32 Å", 0.1], [-11.0, -8.7, 0.0, "4 P at 2.35–2.36 Å", 0.05, "between the dislocations"]]}, "structures_in_r²SCAN": {"about": "Of the main states. Atoms are given in Å from the guest, with z along the line, and at the core y normal to {111}. The crystal's nearest neighbours are 2.36 Å apart. A Löwdin charge depends on its basis, and suits only a comparison of the two places.", "clean_core": {"period_ang": 7.71, "in_7.71_ang_of_line": {"rings_of_3_4_5_or_7_atoms": {"5": 4, "7": 8}, "atoms_without_their_four_usual_neighbours": {"P bonded to 3 Ga and 1 P": 4}}, "shortest_and_longest_bonds_ang": {"Ga–P": [2.29, 2.49], "P–P": [2.25, 2.25]}, "least_and_greatest_bond_angle_deg": [93, 133]}, "at_the_core": {"ang_from_the_core's_middle": 0.9, "side": "away from the extra half-plane (stretched)", "clean_site's_Voronoi_volume_percent_over_the_crystal's": 4.0, "clean_site's_neighbours": {"P": 4}, "electron's_potential_energy_at_the_clean_site_over_the_far_atoms'_eV": -0.59, "nearest_atoms": "4 P at 2.35–2.47 Å", "ang_off_its_site": 0.09, "host_atoms_that_moved_over_0.3_bonds": 0, "Lowdin_charge_e": 0.83, "moment_added_to_the_cell_muB": 4.0, "guest's_Hirshfeld_moment_muB": 3.52, "charge_correction_eV": 0.06, "atoms": ["Cr 0.00 0.00 0.00", "P 1.26 -0.89 -1.78", "P -2.13 -0.95 -0.55", "P 0.73 2.28 -0.41", "P -0.12 -0.93 2.29", "Ga -0.43 3.06 1.49", "Ga -3.27 -0.04 1.28", "P 3.34 -0.93 -0.84", "Ga 0.49 -3.21 1.67", "P -2.78 2.31 1.41", "Ga -0.42 3.09 -2.33", "Ga -3.00 -0.03 -2.50", "P -2.18 -1.00 3.13", "Ga 0.72 -3.20 -2.23", "Ga 1.34 0.03 3.82", "Ga -2.57 -3.24 -0.51", "Ga 1.39 0.05 -3.98"]}, "in_the_perfect_crystal": {"nearest_atoms": "4 P at 2.37–2.38 Å", "ang_off_its_site": 0.07, "host_atoms_that_moved_over_0.3_bonds": 0, "Lowdin_charge_e": 0.86, "moment_added_to_the_cell_muB": 4.0, "guest's_Hirshfeld_moment_muB": 3.41, "charge_correction_eV": 0.06, "atoms": ["Cr 0.00 0.00 0.00", "P 1.12 -0.79 -1.93", "P 0.05 2.38 -0.10", "P 1.20 -0.85 1.88", "P -2.23 -0.84 -0.10", "Ga -1.06 3.12 1.83", "Ga 0.06 -0.05 3.77", "Ga -3.30 -0.04 1.83", "Ga -2.22 -3.17 -0.06", "Ga 2.25 3.15 -0.06", "Ga 3.37 -0.04 1.90", "Ga -3.33 -0.04 -1.98", "Ga 1.14 -3.14 -1.97", "Ga 1.16 -3.17 1.90", "Ga 0.04 -0.03 -3.88", "Ga -1.08 3.15 -1.98", "Ga 3.34 -0.03 -1.97"]}}, "notes_on_the_results": {"doubts": ["In r²SCAN the clean cell would itself take up charge at that Fermi level, so the neutral line isn't the true reference there.", "Our DFT code warned of reoriented_spins in r²SCAN."]}, "run_times": ["r²SCAN relaxation of the host alone in the dipole's cell, with a search for lower electronic states, in our DFT code (576 atoms): 44 s on one H200.", "a search of a defect's sites and shapes, with the learned potential PET-OMat, 2 runs (576 atoms): 117 to 268 s each on 16 vCPUs (AMD EPYC 9755, Intel Xeon).", "r²SCAN relaxation of the defect in the dipole's cell, with a search for lower electronic states, in our DFT code, 20 runs (576 atoms): 82 to 206 s each on one H100.", "relaxations with a learned potential, and not DFT, 9 runs (576 atoms): 4 to 9 s each on one shared H100.", "r²SCAN relaxation of the host after the guest has left, in the dipole's cell, with a search for lower electronic states, in our DFT code, 4 runs (576 atoms): 49 to 64 s each on one H100.", "HSE06 single point of the defect in the dipole's cell, with a search for lower electronic states, in our DFT code, 4 runs (576 atoms): 129 to 301 s each on one H100.", "HSE06 single point of the host alone in the dipole's cell, with a search for lower electronic states, in our DFT code (576 atoms): 79 s on one H200.", "r²SCAN relaxation of carriers that the clean core traps, in the dipole's cell, with a search for lower electronic states, in our DFT code, 2 runs (576 atoms): 50 to 233 s each on one H100.", "HSE06 single point of carriers that the clean core traps, in the dipole's cell, with a search for lower electronic states, in our DFT code (576 atoms): 93 s on one H100.", "dielectric-dependent r²SCAN hybrid single point of the defect in the dipole's cell, with a search for lower electronic states, in our DFT code (576 atoms): 340 s on one H100.", "dielectric-dependent r²SCAN hybrid single point of the host alone in the dipole's cell, with a search for lower electronic states, in our DFT code (576 atoms): 105 s on one H200.", "r²SCAN relaxation of the host alone in the perfect supercell, with a search for lower electronic states, in our DFT code (576 atoms): 35 s on one H200.", "r²SCAN relaxation of the defect in the perfect supercell, with a search for lower electronic states, in our DFT code, 4 runs (576 atoms): 72 to 175 s each on one H100.", "HSE06 single point of the defect in the perfect supercell, with a search for lower electronic states, in our DFT code, 4 runs (576 atoms): 129 to 515 s each on one H100.", "HSE06 single point of the host alone in the perfect supercell, with a search for lower electronic states, in our DFT code (576 atoms): 79 s on one H200.", "dielectric-dependent r²SCAN hybrid single point of the defect in the perfect supercell, with a search for lower electronic states, in our DFT code (576 atoms): 439 s on one H100.", "dielectric-dependent r²SCAN hybrid single point of the host alone in the perfect supercell, with a search for lower electronic states, in our DFT code (576 atoms): 112 s on one H200."]}